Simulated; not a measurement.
{"formula": "KTlSiF6", "space_group": "P312", "property": "orbital make-up of the electronic states", "method": {"name": "r²SCAN, with Löwdin's projections of the states", "program": "our DFT code", "known_error": "In our tests on 61 crystals, our DFT code and VASP agreed within 0.05 eV on a centre and 1 point on a share nine times in ten, but another choice of orbitals often changes a share by 10 to 60% of itself, and typically moves a centre by 0.1 eV, or by 0.3 for an early metal's d and 0.7 for a metal's p."}, "notes": ["Our DFT code projects the states on free atoms' orbitals, made orthogonal by Löwdin's method, and our own script averages over energy, so counts and shares are approximate.", "A shell's centre is the mean energy of the middle 80% of its filled states, over all its element's atoms, and its marks are the means around their 10% and 90% points. Its count includes its share of the bonds, so a formally empty shell has one too.", "What a shell has below the lowest energy that is counted, as in the 2s bands of N, O and F, is left out, so its count can be short.", "Energies are from the valence-band top, and states are counted down to −12 eV, or −17 for K 3p and Tl 6s. A shell may have gaps between its marks, so its centre is a mean and needn't be a level. Weight in a distant band can pull a mark far out, and the centre too.", "The shares of the highest filled and the lowest empty state are means over any states that are degenerate with them. Those within 0.3 eV can differ, since a flatter band nearby can outweigh that state.", "The rest of the states lies in shells that aren't named, such as most elements' outer s, or in no orbital, as between the atoms. Most metals' empty p shells aren't projected on, so their neighbours' counts and shares take in part of that weight.", "These states are calculated without spin–orbit coupling, which would split Tl 6p.", "The remaining notes are on the crystal's structure and ground state.", "Without spin–orbit coupling, the gap in r²SCAN of a halide of Tl or Pb is typically about 10% too narrow.", "With spin–orbit coupling a gap in r²SCAN is usually too narrow, so it needn't be nearer the real one than the gap without."], "values": {"filled_shells": {"K 3p": {"electrons_per_atom": 6.0, "centre_eV": -10.06, "lower_mark_eV": -10.1, "upper_mark_eV": -10.0}, "Tl 6s": {"electrons_per_atom": 1.9, "centre_eV": -1.28, "lower_mark_eV": -3.9, "upper_mark_eV": -0.2}, "Tl 6p": {"electrons_per_atom": 0.3, "centre_eV": -2.89, "lower_mark_eV": -5.6, "upper_mark_eV": -1.6}, "Si 3p": {"electrons_per_atom": 0.6, "centre_eV": -4.55, "lower_mark_eV": -4.7, "upper_mark_eV": -3.3}, "F 2p": {"electrons_per_atom": 5.7, "centre_eV": -2.41, "lower_mark_eV": -4.9, "upper_mark_eV": -0.8}}, "shares_within_0.3_eV_of_the_valence_band_top_percent": {"Tl 6s": 50, "F 2p": 48, "the rest": 2}, "shares_within_0.3_eV_of_the_conduction_band_bottom_percent": {"Tl 6p": 80, "F 2p": 4, "the rest": 16}, "shares_of_the_highest_filled_state_percent": {"F 2p": 54, "Tl 6s": 44, "Si 3p": 1, "the rest": 1}, "shares_of_the_lowest_empty_state_percent": {"Tl 6p": 79, "F 2p": 3, "the rest": 19}}, "structure": {"cell": {"a": 6.036, "c": 5.075}, "sites": [["K", "1a", 0, 0, 0], ["Tl", "1d", "1/3", "2/3", 0.5], ["Si", "1e", "2/3", "1/3", 0], ["F", "6l", 0.4367, 0.102, 0.8075]], "relaxed_in": "r²SCAN", "starting_structure": "a calculated one from the Alexandria database"}, "ground_state": {"method": "r²SCAN", "program": "our DFT code", "energy_above_hull_meV_per_atom": 66, "magnetic_order": "none"}, "notes_on_the_results": {"notes": ["The highest energy at which K 3p holds most of the states is −9.99 eV, and the next band begins 1.60 eV above that."]}, "run_times": {"this_property": ["Our DFT code, r²SCAN single point with density of states (9 atoms, 5×5×5 k-mesh, 11×11×11 k-mesh for the density of states): 13 s on 16 vCPUs (Intel Xeon)."]}}